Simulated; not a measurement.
{"material": "P4/nmm TaMoN(001) on Fm-3m Ag(100)", "family": "joints between two conductors", "design": {"substrate": "Ag", "film": "TaMoN", "fit": 1}, "method": "One abrupt interface between two stoichiometric slabs in vacuum, at 0 K, with the film strained to the substrate. Indices are on the axes of each space group's standard setting. Each crystal was relaxed beforehand in r²SCAN+rVV10 in VASP. The learned potential PET-MAD ranked its faces and endings, and with D3 chose the arrangement, and but for magnetic metals and some other magnets set the film's thinning and inner displacements and each slab's far face, which DFT holds as they are. r²SCAN+rVV10 in our DFT code (PAW, 480 eV, dipole correction) relaxed up to 6 Å on each side of the interface, and the same atoms of each slab alone, for up to three pairs of endings. The values are those of the pair with the highest work of separation less the cost of its two cuts, which is the potential's less what the bare slabs gain in DFT.", "check_against_measurements": {"summary": "The works were compared with published values for 30 pairs. The 6 pairs of solid elements, whose values rest on estimated surface energies, were 0.27 J/m² off (root mean square), but the 24 of a metal on a carbide, nitride or boride, mostly measured as liquid drops and then raised by 28% (the median by which the solid metals' calculated surface energies exceed their liquids' measured surface tensions), were 1.3 J/m² too high on average, and their differences hardly beat predicting none (1.15 against 1.26 J/m²). The work functions of 41 faces, nearly all of elements, were 0.31 eV off, and 0.11 eV too low on average. Works between other compounds, and the distance, are unchecked. About a fifth of the library was added after this comparison: most of its magnets, ordered alloys and semimetals, every crystal of over 24 atoms, and those with Pr, Nd or a noble gas.", "properties": {"work of separation": {"bar": "missed, with an error in a change of 1.18 J/m², against a bar of 0.45 and 1.44 for predicting no change", "least_change_taken_as_resolved": "1.45 J/m²"}, "contact potential": {"bar": "missed, with an error in a change of 0.41 eV, against a bar of 0.30 and 0.82 for predicting no change", "least_change_taken_as_resolved": "0.45 eV"}}}, "warnings": ["Nothing tests how far the two crystals would react in time, or whether this interface could be grown. Other faces, endings or oxygen contents can give very different values."], "substrate": {"formula": "Ag", "space_group": "Fm-3m", "lattice_lengths_A": [4.083, 4.083, 4.083], "face": "(100)", "cells_in_the_ending": 1, "outer_planes_before_relaxing": "Ag, Ag at 2.0 Å", "bare_work_function_eV": 4.32}, "film": {"formula": "TaMoN", "space_group": "P4/nmm", "lattice_lengths_A": [3.072, 3.072, 7.81], "face": "(001)", "cells_in_the_ending": 1, "outer_planes_before_relaxing": "N, Ta at 0.3 Å, Mo at 2.2 Å", "on_the_relaxed_bare_face": "each element's outermost atom lies at a depth of 0.0 Å for N, 0.4 Å for Ta and 2.2 Å for Mo", "note": "The lattice lengths are the unstrained crystal's, and the bare levels the strained film's.", "bare_work_function_eV": 2.7}, "fit": "8 cells of TaMoN(001) on 9 of Ag(100), with [1-10] along [011], in 75.0 Å² and 150 atoms; the film is strained by −0.3% and −0.3% in the plane and +0.4% along its normal", "values": {"work_of_separation_J_per_m2": 1.5, "shortest_distance_across_A": 2.42, "contact_potential_eV": -1.62}, "standard_errors": {}, "definitions": {"work_of_separation_J_per_m2": "The energy to part the interface into two relaxed slabs, with the film still strained.", "shortest_distance_across_A": "The shortest distance between an atom of the substrate and one of the film.", "contact_potential_eV": "The film's work function less the substrate's, on the bare faces that join."}, "search": ["the learned potential PET-MAD, with D3's dispersion, relaxed 32 placings, and has a work of separation of 1.52 J/m² for this one", "TaMoN ends, before relaxing and in one cell of its face, in N, Ta at 0.3 Å, Mo at 2.2 Å"], "other_endings": [], "bonding": "shortest distance across 2.42 Å (N–Ag, the film's atom first); contacts within 1.17 times their covalent radii and 0.7 Å of both atoms' shortest: N–Ag 1.3 per nm² at 2.42 Å, Ta–Ag 16.0 per nm² at 2.93–3.20 Å", "structure": {"cell_A": [[8.661, 0.0, 0.0], [0.0, 8.661, 0.0], [0.0, 0.0, 40.32]], "symbols": "Ag Ag Ag Ag Ag Ag Ag Ag Ag Ag Ag Ag Ag Ag Ag Ag Ag Ag Ag Ag Ag Ag Ag Ag Ag Ag Ag Ag Ag Ag Ag Ag Ag Ag Ag Ag Ag Ag Ag Ag Ag Ag Ag Ag Ag Ag Ag Ag Ag Ag Ag Ag Ag Ag N Ta Mo Mo Ta N N Ta Mo Mo Ta N N Ta Mo Mo Ta N N Ta Mo Mo Ta N N Ta Mo Mo Ta N N Ta Mo Mo Ta N N Ta Mo Mo Ta N N Ta Mo Mo Ta N N Ta Mo Mo Ta N N Ta Mo Mo Ta N N Ta Mo Mo Ta N N Ta Mo Mo Ta N N Ta Mo Mo Ta N N Ta Mo Mo Ta N N Ta Mo Mo Ta N N Ta Mo Mo Ta N", "substrate_atoms": 54, "positions_from_the_learned_potential_A": [[1.44, 1.45, 7.0], [8.66, 8.66, 9.01], [1.44, 1.45, 11.05], [0.0, 0.0, 13.09], [1.47, 1.44, 15.1], [8.66, 0.02, 17.08], [1.44, 4.33, 7.0], [8.66, 2.89, 9.01], [1.44, 4.33, 11.05], [0.0, 2.89, 13.09], [1.44, 4.34, 15.12], [0.01, 2.88, 17.08], [1.44, 7.22, 7.0], [8.66, 5.77, 9.01], [1.44, 7.22, 11.05], [8.66, 5.78, 13.08], [1.43, 7.21, 15.13], [8.64, 5.78, 17.2], [4.33, 1.45, 7.0], [2.89, 8.66, 9.01], [4.33, 1.45, 11.05], [2.89, 0.0, 13.08], [4.34, 1.44, 15.18], [2.88, 8.64, 17.16], [4.33, 4.33, 7.0], [2.89, 2.89, 9.01], [4.33, 4.33, 11.05], [2.89, 2.89, 13.08], [4.33, 4.31, 15.1], [2.89, 2.9, 17.16], [4.33, 7.22, 7.0], [2.89, 5.77, 9.01], [4.33, 7.22, 11.05], [2.89, 5.77, 13.09], [4.32, 7.24, 15.1], [2.88, 5.77, 17.08], [7.21, 1.45, 7.0], [5.77, 8.66, 9.01], [7.22, 1.45, 11.05], [5.77, 0.0, 13.08], [7.19, 1.45, 15.11], [5.79, 8.65, 17.16], [7.21, 4.33, 7.0], [5.77, 2.89, 9.01], [7.22, 4.33, 11.05], [5.77, 2.88, 13.08], [7.22, 4.34, 15.12], [5.8, 2.9, 17.16], [7.21, 7.22, 7.0], [5.77, 5.77, 9.01], [7.22, 7.22, 11.05], [5.77, 5.78, 13.09], [7.22, 7.22, 15.12], [5.75, 5.78, 17.08], [6.45, 1.43, 33.32], [4.28, 1.43, 32.96], [6.45, 1.43, 31.12], [4.28, 1.43, 29.63], [6.45, 1.44, 27.79], [4.28, 1.44, 27.45], [6.45, 1.44, 25.53], [4.29, 1.44, 25.19], [6.45, 1.43, 23.36], [4.28, 1.43, 21.87], [6.46, 1.44, 19.94], [4.29, 1.44, 19.72], [2.12, 1.43, 33.32], [8.61, 1.43, 32.96], [2.12, 1.43, 31.12], [8.61, 1.43, 29.63], [2.12, 1.44, 27.79], [8.62, 1.44, 27.45], [2.12, 1.44, 25.53], [8.62, 1.44, 25.19], [2.11, 1.43, 23.36], [8.61, 1.43, 21.86], [2.12, 1.44, 19.95], [8.62, 1.44, 19.69], [4.28, 7.93, 33.32], [2.12, 7.93, 32.96], [4.28, 7.93, 31.12], [2.11, 7.93, 29.63], [4.29, 7.93, 27.79], [2.12, 7.93, 27.45], [4.28, 7.93, 25.53], [2.12, 7.93, 25.19], [4.28, 7.93, 23.36], [2.12, 7.93, 21.86], [4.29, 7.93, 19.94], [2.12, 7.93, 19.69], [6.45, 5.76, 33.32], [4.28, 5.76, 32.96], [6.45, 5.76, 31.12], [4.28, 5.76, 29.63], [6.45, 5.77, 27.79], [4.28, 5.77, 27.45], [6.45, 5.77, 25.53], [4.29, 5.77, 25.19], [6.45, 5.76, 23.35], [4.28, 5.76, 21.86], [6.46, 5.77, 19.94], [4.29, 5.77, 19.69], [8.61, 7.93, 33.32], [6.45, 7.93, 32.96], [8.61, 7.93, 31.12], [6.44, 7.93, 29.63], [8.62, 7.93, 27.79], [6.45, 7.93, 27.45], [8.61, 7.93, 25.53], [6.45, 7.93, 25.19], [8.61, 7.93, 23.35], [6.45, 7.93, 21.86], [8.62, 7.93, 19.94], [6.45, 7.93, 19.69], [2.12, 5.76, 33.32], [8.61, 5.76, 32.96], [2.12, 5.76, 31.12], [8.61, 5.76, 29.63], [2.12, 5.77, 27.79], [8.62, 5.77, 27.45], [2.12, 5.77, 25.53], [8.62, 5.77, 25.19], [2.11, 5.76, 23.35], [8.61, 5.76, 21.85], [2.12, 5.77, 19.95], [8.62, 5.77, 19.67], [4.28, 3.6, 33.32], [2.12, 3.6, 32.96], [4.28, 3.6, 31.12], [2.11, 3.6, 29.63], [4.29, 3.6, 27.79], [2.12, 3.6, 27.45], [4.28, 3.6, 25.53], [2.12, 3.6, 25.19], [4.28, 3.6, 23.36], [2.12, 3.6, 21.86], [4.29, 3.6, 19.94], [2.12, 3.6, 19.69], [8.61, 3.6, 33.32], [6.45, 3.6, 32.96], [8.61, 3.6, 31.12], [6.44, 3.6, 29.63], [8.62, 3.6, 27.79], [6.45, 3.6, 27.45], [8.61, 3.6, 25.53], [6.45, 3.6, 25.19], [8.61, 3.6, 23.35], [6.45, 3.6, 21.86], [8.62, 3.61, 19.95], [6.45, 3.6, 19.69]], "relaxed_positions_A": [[1.44, 1.45, 7.0], [8.66, 8.66, 9.01], [1.44, 1.45, 11.05], [-0.0, 0.0, 13.12], [1.47, 1.44, 15.14], [8.66, 0.01, 17.1], [1.44, 4.33, 7.0], [8.66, 2.89, 9.01], [1.44, 4.33, 11.05], [0.0, 2.89, 13.12], [1.43, 4.34, 15.15], [0.0, 2.88, 17.1], [1.44, 7.22, 7.0], [8.66, 5.77, 9.01], [1.44, 7.22, 11.05], [8.66, 5.78, 13.1], [1.43, 7.21, 15.15], [8.65, 5.78, 17.24], [4.33, 1.45, 7.0], [2.89, 8.66, 9.01], [4.33, 1.45, 11.05], [2.89, 0.0, 13.11], [4.33, 1.44, 15.2], [2.87, 8.65, 17.2], [4.33, 4.33, 7.0], [2.89, 2.89, 9.01], [4.33, 4.33, 11.05], [2.89, 2.88, 13.11], [4.33, 4.3, 15.14], [2.88, 2.9, 17.2], [4.33, 7.22, 7.0], [2.89, 5.77, 9.01], [4.33, 7.22, 11.05], [2.89, 5.78, 13.12], [4.33, 7.24, 15.14], [2.89, 5.77, 17.11], [7.21, 1.45, 7.0], [5.77, 8.66, 9.01], [7.22, 1.45, 11.05], [5.77, 0.0, 13.11], [7.19, 1.45, 15.14], [5.78, 8.65, 17.2], [7.21, 4.33, 7.0], [5.77, 2.89, 9.01], [7.22, 4.33, 11.05], [5.77, 2.89, 13.11], [7.23, 4.34, 15.15], [5.79, 2.9, 17.2], [7.21, 7.22, 7.0], [5.77, 5.77, 9.01], [7.22, 7.22, 11.05], [5.77, 5.78, 13.12], [7.22, 7.21, 15.15], [5.76, 5.78, 17.1], [6.44, 1.43, 33.32], [4.28, 1.43, 32.96], [6.44, 1.43, 31.12], [4.28, 1.43, 29.63], [6.45, 1.43, 27.8], [4.28, 1.43, 27.46], [6.45, 1.43, 25.53], [4.28, 1.43, 25.19], [6.45, 1.44, 23.35], [4.28, 1.44, 21.86], [6.45, 1.44, 19.94], [4.29, 1.44, 19.72], [2.11, 1.43, 33.32], [8.61, 1.43, 32.96], [2.11, 1.43, 31.12], [8.61, 1.43, 29.63], [2.12, 1.43, 27.8], [8.61, 1.43, 27.46], [2.12, 1.43, 25.53], [8.61, 1.43, 25.19], [2.12, 1.44, 23.36], [8.62, 1.44, 21.85], [2.12, 1.44, 19.93], [8.62, 1.44, 19.68], [4.28, 7.92, 33.32], [2.11, 7.93, 32.96], [4.28, 7.93, 31.12], [2.11, 7.93, 29.63], [4.28, 7.93, 27.8], [2.12, 7.93, 27.46], [4.28, 7.93, 25.53], [2.12, 7.93, 25.19], [4.28, 7.93, 23.35], [2.12, 7.93, 21.85], [4.29, 7.93, 19.93], [2.12, 7.93, 19.68], [6.44, 5.76, 33.32], [4.28, 5.76, 32.96], [6.44, 5.76, 31.12], [4.28, 5.76, 29.63], [6.45, 5.76, 27.8], [4.28, 5.76, 27.46], [6.45, 5.76, 25.53], [4.28, 5.76, 25.19], [6.45, 5.77, 23.35], [4.28, 5.77, 21.85], [6.45, 5.77, 19.95], [4.29, 5.77, 19.68], [8.61, 7.92, 33.32], [6.45, 7.93, 32.96], [8.61, 7.93, 31.12], [6.44, 7.93, 29.63], [8.61, 7.93, 27.8], [6.45, 7.93, 27.46], [8.61, 7.93, 25.53], [6.45, 7.93, 25.19], [8.62, 7.93, 23.35], [6.45, 7.93, 21.85], [8.62, 7.93, 19.95], [6.45, 7.93, 19.68], [2.11, 5.76, 33.32], [8.61, 5.76, 32.96], [2.11, 5.76, 31.12], [8.61, 5.76, 29.63], [2.12, 5.76, 27.8], [8.61, 5.76, 27.46], [2.12, 5.76, 25.53], [8.61, 5.76, 25.19], [2.12, 5.77, 23.35], [8.62, 5.77, 21.85], [2.12, 5.77, 19.95], [8.62, 5.77, 19.66], [4.28, 3.59, 33.32], [2.11, 3.6, 32.96], [4.28, 3.6, 31.12], [2.11, 3.6, 29.63], [4.28, 3.6, 27.8], [2.12, 3.6, 27.46], [4.28, 3.6, 25.53], [2.12, 3.6, 25.19], [4.29, 3.6, 23.35], [2.12, 3.6, 21.85], [4.29, 3.6, 19.93], [2.12, 3.6, 19.68], [8.61, 3.59, 33.32], [6.45, 3.6, 32.96], [8.61, 3.6, 31.12], [6.44, 3.6, 29.63], [8.61, 3.6, 27.8], [6.45, 3.6, 27.46], [8.61, 3.6, 25.53], [6.45, 3.6, 25.19], [8.62, 3.6, 23.35], [6.45, 3.6, 21.85], [8.62, 3.6, 19.95], [6.45, 3.6, 19.68]], "largest_force_eV_per_A": 0.05}, "run_times": ["structure search with the learned potential PET-MAD and D3 (150 atoms): 186 s on 16 vCPUs (AMD EPYC).", "r²SCAN+rVV10 relaxation of a slab in our DFT code, 3 runs (54 to 150 atoms): 39 to 347 s each on 16 vCPUs (AMD EPYC, Intel Xeon).", "r²SCAN+rVV10 single point of a slab in our DFT code, 3 runs (54 to 150 atoms): 56 to 483 s each on 16 vCPUs (Intel Xeon)."]}